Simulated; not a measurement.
{"formula": "Mn2Pd3CuIn2", "space_group": "R3m", "property": "Bader charges", "method": {"name": "r²SCAN, with Bader's analysis of the density", "program": "our DFT code", "known_error": "In our tests on over 100 crystals, our DFT code's and VASP's mean charges of an element differed by 0.01 e in the median, and by about 0.3 e at most, in perchlorates, where our DFT code's match a calculation with all the electrons."}, "notes": ["Sites are numbered by element in the order of the structure's list, and are given only where an element's atoms differ by 0.05 e or more.", "A Bader charge is not an oxidation state: in a salt it's usually smaller, and in an alloy it also counts how the atoms share the space.", "Our own script averages the atoms' charges, and gives any maximum of the density on a bond between two like atoms of a non-metal or metalloid to those atoms.", "Electrons between the atoms, as in an electride, count as an atom's unless the density has a maximum there.", "The remaining notes are on the crystal's structure and ground state.", "r²SCAN can give a metal moments that are too large, or that the real one lacks, and can choose the wrong order."], "structure": {"cell": {"a": 4.481, "c": 21.961}, "sites": [["Mn", "3a", 0, 0, 0], ["Mn", "3a", 0, 0, 0.4974], ["Pd", "3a", 0, 0, 0.1245], ["Pd", "3a", 0, 0, 0.6228], ["Pd", "3a", 0, 0, 0.8735], ["Cu", "3a", 0, 0, 0.3747], ["In", "3a", 0, 0, 0.2506], ["In", "3a", 0, 0, 0.7471]], "relaxed_in": "r²SCAN", "starting_structure": "a calculated one from the Materials Project"}, "values": {"mean_charges_e": {"Mn": 0.81, "Pd": -0.77, "Cu": -0.28, "In": 0.48}, "charges_of_unlike_sites_e": {"Mn1": 0.79, "Mn2": 0.84, "Pd1": -0.8, "Pd2": -0.81, "Pd3": -0.7, "In1": 0.54, "In2": 0.43}, "mean_basin_volumes_Å3": {"Mn": 12.1, "Pd": 18.7, "Cu": 14.6, "In": 16.3}}, "ground_state": {"method": "r²SCAN", "program": "our DFT code", "energy_above_hull_meV_per_atom": 33, "magnetic_order": "ferromagnetic"}, "run_times": {"this_property": ["Our DFT code, r²SCAN single point with Bader charges (8 atoms, 864 k-points, spin-polarised): 38 s on 16 vCPUs (AMD EPYC)."]}}